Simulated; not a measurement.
{"formula": "BaNiCr2O8", "space_group": "R-3", "property": "band gap and magnetic moments under pressure", "method": {"name": "r²SCAN+U (U = 2.4 eV on Ni and 1 eV on Cr), from cells of slightly less and more volume with the shape and atoms relaxed, at 0 K", "program": "dft", "known_error": "In our tests of r²SCAN on nine mostly stiff crystals without moments, the gap's dE/d ln V was on average 1.0 eV from the measured one and its dE/dP 7 meV per GPa, though a soft crystal's error per GPa can be many times that, and those tests say nothing of a magnet's slopes."}, "notes": ["The remaining notes are on the crystal's structure and ground state.", "In our tests on oxides of divalent Mn or Ni, the gap in r²SCAN with a U was mostly too narrow, by up to 1.8 eV.", "r²SCAN+U can choose the wrong magnetic order, or give one to a crystal that really has none."], "caution": "Some of these results are doubtful; see the notes after them.", "structure": {"cell": {"a": 5.009, "c": 21.837}, "sites": [["Ba", "3a", 0, 0, 0], ["Ni", "3b", 0, 0, 0.5], ["Cr", "6c", 0, 0, 0.2427], ["O", "6c", 0, 0, 0.318], ["O", "18f", 0.0106, 0.3618, 0.8879]], "relaxed_in": "r²SCAN+U (U = 2.4 eV on Ni and 1 eV on Cr)", "starting_structure": "a calculated one from the Alexandria database"}, "values": {"gap_slope_with_pressure_meV_per_GPa": -18.6, "gap_slope_with_log_volume_eV": 1.01, "least_direct_gap_slope_with_log_volume_eV": 0.94, "log_moment_slope_with_log_volume": -0.01, "hydrostatic_bulk_modulus_GPa": 54.0}, "ground_state": {"method": "r²SCAN+U", "program": "dft", "energy_above_hull_meV_per_atom": 31, "band_gap_eV": 2.63, "magnetic_order": "ferromagnetic", "kind_of_order_is_decided_in_this_method": false}, "notes_on_the_results": {"notes": ["With 2% less and more volume (steps of 0.02 in ln V), and the shape and atoms relaxed, in the same magnetic order, the pressure changes by +1.16 and −1.00 GPa, which is a bulk modulus of 54.0 GPa. Each 1% of volume changes a by 0.22% and c by 0.57%.", "The r²SCAN+U gap changes by −21 meV when squeezed and by +19 meV when stretched, so dE/d ln V is 1.01 eV and dE/dP is −18.6 meV per GPa.", "The least direct gap changes by −19 meV when squeezed and by +18 meV when stretched, so its dE/d ln V is 0.94 eV and its dE/dP is −17.4 meV per GPa.", "The integral of the spin density's size, which is 0.17 μB per atom, changes by +0.03% when squeezed and by −0.02% when stretched, so d ln m/d ln V is −0.01. The net moment doesn't change.", "A slope of under 1 eV in the volume is within the method's error, so even its sign is unsure.", "The remaining notes are on the crystal's structure and ground state.", "The magnetic order is undecided, since the lowest states are too close to rank with confidence."]}, "run_times": {"this_property": ["r²SCAN+U relaxation in a fixed cell, 5 runs (12 atoms, 256 k-points, spin-polarised): from 10 s (1 step) to 20 s (5 steps) on 16 vCPUs (AMD EPYC), summing to 80 s.", "r²SCAN+U single point with band energies, 3 runs (12 atoms, 256 k-points, spin-polarised): from 11 s (bands at 36 k-points) to 15 s (bands at 54 k-points) on 16 vCPUs (AMD EPYC), summing to 41 s.", "Together these used 32 vCPU-minutes."]}}